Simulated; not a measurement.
{"formula": "Y6Sn2ON", "space_group": "Fm-3m", "property": "Mössbauer parameters", "of": {"nucleus": "119Sn"}, "method": {"name": "r²SCAN", "program": "dft", "known_error": "In our tests its isomer shifts missed 27 measured ones by 0.12 mm/s on average, and its splittings were typically a quarter off, and too large for tin(II)."}, "notes": ["The parameters are for atoms at rest. Velocities are for the γ ray of 23.87 keV.", "The isomer shift is against CaSnO₃ or SnO₂, from the density at the nucleus by a straight line that is fitted to the measured shifts of 27 sites. How well it ranks similar crystals hasn't been tested.", "The values leave out spin–orbit coupling."], "values": {"sites": {"Sn": {"isomer_shift_mm_per_s": 1.58, "quadrupole_splitting_mm_per_s": 0}}}, "structure": {"cell": {"a": 9.547}, "sites": [["Y", "24e", 0.2521, 0, 0], ["Sn", "8c", 0.25, 0.25, 0.25], ["O", "4a", 0, 0, 0], ["N", "4b", 0.5, 0.5, 0.5]], "relaxed_in": "r²SCAN", "starting_structure": "a calculated one from the Alexandria database"}, "ground_state": {"method": "r²SCAN", "program": "dft", "energy_above_hull_meV_per_atom": 113, "magnetic_order": "none"}, "notes_on_the_results": {"notes": ["By Löwdin's projections, Sn's valence shell holds 1.31 s and 3.24 p electrons. These counts move charge from anions to cations, so they compare only between sites with like neighbours, and to about 0.03 electron. In a few test crystals an s electron was worth about +3.6 mm/s of shift, and a p electron −0.4."]}, "run_times": {"this_property": ["r²SCAN single point with electric field gradients, 2 runs (10 atoms): 13 s (1,024 k-points) and 17 s (12×12×12 k-mesh) on 4 vCPUs (AMD EPYC).", "r²SCAN single point (10 atoms, 432 k-points): 10 s on 4 vCPUs (AMD EPYC).", "Together these used 2.7 vCPU-minutes."]}}